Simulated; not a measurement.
{"formula": "Cs3Eu(AsO4)2", "space_group": "P2_1/m", "property": "Bader charges", "method": {"name": "r²SCAN, with Bader's analysis of the density", "program": "our DFT code", "known_error": "In our tests on over 100 crystals, our DFT code's and VASP's mean charges of an element differed by 0.01 e in the median, and by about 0.3 e at most, in perchlorates, where our DFT code's match a calculation with all the electrons."}, "notes": ["A Bader charge is not an oxidation state: in a salt it's usually smaller, and in an alloy it also counts how the atoms share the space.", "Our own script averages the atoms' charges, and gives any maximum of the density on a bond between two like atoms of a non-metal or metalloid to those atoms.", "The remaining notes are on the crystal's structure and ground state.", "r²SCAN puts Eu's filled 4f levels too high, which narrows the gap of a compound of divalent Eu or closes it, and its volume can be 5% too small. It also binds trivalent Eu too weakly, by about 0.6 eV for each Eu atom beyond its usual error, in our test against measurement.", "Beside the open 4f shell of trivalent Ce, Eu or Yb, the gap in r²SCAN usually opens at the 4f levels, and was 4 to 8 times too narrow in our tests on five oxides.", "r²SCAN can choose the wrong magnetic order, or give one to a crystal that really has none."], "caution": "The crystal's structure or ground state is in some doubt; see the notes after the results.", "structure": {"cell": {"a": 8.542, "b": 6.066, "c": 10.515, "beta": 89.64}, "sites": [["Cs", "2e", 0.0041, 0.25, 0.2641], ["Cs", "2e", 0.2443, 0.25, 0.9192], ["Cs", "2e", 0.7443, 0.25, 0.5855], ["Eu", "2e", 0.5118, 0.25, 0.2489], ["As", "2e", 0.2771, 0.25, 0.5799], ["As", "2e", 0.7152, 0.25, 0.9124], ["O", "2e", 0.0836, 0.25, 0.5621], ["O", "2e", 0.3632, 0.25, 0.4332], ["O", "2e", 0.6724, 0.25, 0.0707], ["O", "2e", 0.9084, 0.25, 0.8893], ["O", "4f", 0.3335, 0.0212, 0.6614], ["O", "4f", 0.3625, 0.5209, 0.1562]], "relaxed_in": "r²SCAN", "starting_structure": "a guess, made by putting other elements into another crystal's structure, and relaxing or resizing it with learned potentials"}, "values": {"mean_charges_e": {"Cs": 0.87, "Eu": 2.19, "As": 2.79, "O": -1.3}, "mean_basin_volumes_Å3": {"Cs": 34.2, "Eu": 15.4, "As": 7.6, "O": 17.4}}, "ground_state": {"method": "r²SCAN", "program": "our DFT code", "energy_above_hull_meV_per_atom": 0, "magnetic_order": "ferromagnetic", "kind_of_order_is_decided_in_this_method": false}, "notes_on_the_results": {"notes": ["The remaining notes are on the crystal's structure and ground state.", "The crystal's relaxation moved far from the starting structure.", "Its Eu has a moment of about 6 μB, which marks it as trivalent, or nearly so. The real trivalent ion has no moment in its ground state, since its orbital moment, which is left out here, cancels its spin. r²SCAN also puts its one empty majority-spin 4f level at or just above the Fermi level, which closes any real gap or makes it far too narrow.", "The magnetic order is undecided, since the lowest states are too close to rank with confidence.", "The gap depends on the order: in r²SCAN and on the same k-points, another state, with opposed spins and no net moment, has a gap that is 0.09 eV wider."]}, "run_times": {"this_property": ["Our DFT code, r²SCAN single point with Bader charges (28 atoms, 72 k-points, spin-polarised): 83 s on 16 vCPUs (Intel Xeon)."]}}